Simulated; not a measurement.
{"formula": "Ba6Te3Se2S", "space_group": "C2/m", "property": "lattice thermal conductivity", "of": {"temperature_K": 600}, "method": {"name": "the phonons' Boltzmann equation with three-phonon, four-phonon and isotope scattering, and wave-like tunnelling between branches, on forces from r²SCAN+rVV10", "program": "The DFT code, phono3py 4.13 and FourPhonon 1.3, with our own scripts for the force constants", "known_error": "In our test of r²SCAN near 300 K on 44 crystals that are bonded in three dimensions, it lay typically 13% above single crystals' measured values and 50% above polycrystals', and one in ten was off by a factor of 2."}, "notes": ["Te and Se are ordered here on sites with like surroundings, over which a real sample may mix them at random. The conductivity is the ordered model's. Scattering by disorder is left out, so the disordered alloy's may be several times lower, above all where it mixes unlike masses.", "The conductivity is a mean over directions, for the perfect lattice as it is at 0 K, whether or not that survives to this temperature.", "The force constants were fitted to the forces in 118 randomly displaced supercells, with Born charges found by perturbation theory with r²SCAN.", "The strongest bonds set the cubic forces' share, which says little of a loosely held atom.", "The carriers' medians are weighted by the heat that each mode carries, and that of the free path needn't be the product of the other two. These medians follow whichever modes still carry the heat, so more scattering can raise them.", "Branches are counted from the lowest at each wavevector.", "The phonons' mesh has 630 wavevectors, and a listed mode's share of the heat is that of all its equivalent wavevectors together. The modes nearest Γ also stand for the longer waves that the mesh misses, so their shares, and those of the lowest frequencies, depend on the mesh. The four-phonon rates are sampled at random, so the lifetime and share of a mode that is scattered mostly that way can be far off.", "Tunnelling between branches is in the conductivity, and is left out of the shares of the heat and of the medians.", "An element's sites are numbered in the order in which the structure lists them.", "Wavevectors q are in the reciprocal axes of the conventional cell.", "The values leave out spin–orbit coupling.", "The remaining notes are on the crystal's structure and ground state.", "The gap in r²SCAN+rVV10 is typically 20 to 30% too narrow, by our tests.", "With spin–orbit coupling a gap in r²SCAN+rVV10 is usually too narrow, so it needn't be nearer the real one than the gap without."], "values": {"conductivity_W_per_m_K": 1.9, "conductivity_by_axis_W_per_m_K": {"a": 2.0, "b": 1.9, "c": 1.9}, "isotopically_pure_conductivity_W_per_m_K": 1.9, "conductivity_in_100_nm_grains_W_per_m_K": 1.5, "conductivity_by_axis_within_one_100_nm_grain_W_per_m_K": {"a": 1.5, "b": 1.5, "c": 1.5}, "frequency_below_which_heat_is_carried_in_100_nm_grains_cm-1": {"50%": 44, "90%": 84}, "percent_of_heat_by_the_lowest_three_branches_in_100_nm_grains": 52, "lattice_thermal_diffusivity_mm2_per_s": 1.8, "isochoric_heat_capacity_MJ_per_m3_K": 1.06, "heat_carriers": {"median_free_path_nm": 17, "median_speed_km_per_s": 1.6, "median_lifetime_ps": 9.1, "percent_of_heat_capacity_that_carries_half_the_heat": 2.7}, "frequency_below_which_heat_is_carried_cm-1": {"50%": 38, "90%": 81}, "percent_of_heat_by_frequency_cm-1": {"0 to 10": 7, "10 to 20": 14, "20 to 30": 15, "30 to 40": 17, "40 to 50": 16, "50 to 60": 10, "60 to 70": 6, "70 to 80": 6, "80 to 90": 6, "over 90": 4}, "percent_of_heat_by_branch": {"1": 31, "2": 17, "3": 13, "4": 7, "5": 5, "6": 2, "7 to 36": 24}, "modes_that_carry_the_most_heat": [{"branch": 1, "at": "q = (0, 1/15, 1/7)", "equivalent_wavevectors": 4, "frequency_cm-1": 11, "speed_km_per_s": 1.6, "lifetime_ps": 160, "percent_of_heat": 2.2}, {"branch": 1, "at": "q = (0, 1/15, 0)", "equivalent_wavevectors": 2, "frequency_cm-1": 8, "speed_km_per_s": 1.7, "lifetime_ps": 290, "percent_of_heat": 2.2}, {"branch": 1, "at": "q = (1/3, 0, 0)", "equivalent_wavevectors": 2, "frequency_cm-1": 9, "speed_km_per_s": 1.6, "lifetime_ps": 250, "percent_of_heat": 2.2}, {"branch": 2, "at": "q = (1/3, 0, 0)", "equivalent_wavevectors": 2, "frequency_cm-1": 9, "speed_km_per_s": 1.6, "lifetime_ps": 240, "percent_of_heat": 2.2}, {"branch": 1, "at": "q = (1/3, 1/15, −1/7)", "equivalent_wavevectors": 4, "frequency_cm-1": 13, "speed_km_per_s": 1.7, "lifetime_ps": 150, "percent_of_heat": 2.1}, {"branch": 2, "at": "q = (0, 1/15, 1/7)", "equivalent_wavevectors": 4, "frequency_cm-1": 12, "speed_km_per_s": 2.1, "lifetime_ps": 52, "percent_of_heat": 1.2}, {"branch": 1, "at": "q = (1/3, 1/15, 1/7)", "equivalent_wavevectors": 4, "frequency_cm-1": 16, "speed_km_per_s": 1.7, "lifetime_ps": 92, "percent_of_heat": 1.1}, {"branch": 3, "at": "q = (1/3, 0, −1/7)", "equivalent_wavevectors": 2, "frequency_cm-1": 22, "speed_km_per_s": 3.4, "lifetime_ps": 28, "percent_of_heat": 1.0}], "heat_capacity_weighted_anharmonic_linewidth_percent_of_frequency": 3.7, "that_linewidth_without_four_phonon_scattering_percent": 2.1, "cubic_forces_at_classical_thermal_displacements_percent_of_harmonic": 28, "four_phonon_percent_of_heat_carrying_phonons_scattering": 16, "tunnelling_percent_of_conductivity": 12}, "structure": {"cell": {"a": 20.895, "b": 4.782, "c": 9.597, "beta": 103.52}, "sites": [["Ba", "4i", 0.1607, 0, 0.5899], ["Ba", "4i", 0.1699, 0, 0.0751], ["Ba", "4i", 0.4974, 0, 0.2642], ["Te", "2a", 0, 0, 0], ["Te", "4i", 0.3324, 0, 0.6659], ["Se", "4i", 0.334, 0, 0.1678], ["S", "2c", 0, 0, 0.5]], "relaxed_in": "r²SCAN+rVV10", "starting_structure": "a calculated one from the Alexandria database"}, "ground_state": {"method": "r²SCAN+rVV10", "program": "dft", "energy_above_hull_meV_per_atom": 21, "magnetic_order": "none"}, "notes_on_the_results": {"notes": ["The conductivity would be 23% higher without four-phonon scattering, and 1% lower in the relaxation-time approximation.", "Our own correction for the longest sound waves, which phono3py's mesh samples poorly, gives 8% of the conductivity.", "The grains' walls are taken to scatter every phonon. The conductivity in grains includes 0.22 W/(m K) of tunnelling, which was calculated again with the walls' scattering added to the modes' widths. The values by axis within one grain include tunnelling.", "Tunnelling isn't calculated again for the mean values without four-phonon scattering and with one isotope of each element, but is held at 0.22 W/(m K).", "By the fitted force constants, the lowest optical mode at Γ is 41 cm⁻¹, moving the atoms mostly along c, with 56% of its kinetic energy on Ba (28% on Ba1 and 28% on Ba2), 30% on Te (30% on Te2) and 14% on Se; and the lowest mode of the waves that double the cell, at the zone-boundary point q = (1, 0, 0), is 25 cm⁻¹, moving the atoms mostly along c, with 61% of its kinetic energy on Ba (39% on Ba3 and 12% on Ba2) and 29% on Te (18% on Te1 and 11% on Te2). Under 40 cm⁻¹ the fit can be off by tens of cm⁻¹, and can hide a weak instability. A mode can be low because its atoms are heavy, so these shares needn't show which atom is held most loosely.", "A separate calculation of its harmonic spectrum, by frozen waves, found no imaginary mode at its own wavevectors."]}, "run_times": {"this_property": ["Drawing of randomly displaced supercells: 1 s on 4 vCPUs (AMD EPYC).", "r²SCAN+rVV10 single point, 122 runs: from 9 s (48 atoms, 4 k-points) to 40 s (60 atoms, 9 k-points) on 16 vCPUs, summing to 38 min.", "r²SCAN DFPT permittivity and Born charges with their ground state (12 atoms, 36 k-points, further k-points of its own for the field's response): 89 s on 16 vCPUs (AMD EPYC).", "phono3py and FourPhonon, phonon Boltzmann transport with three-phonon scattering and randomly sampled four-phonon processes, after a fit of force constants to given forces (12 atoms, 630 three-phonon q-points): 3.5 min on 16 vCPUs (AMD EPYC).", "Together these used 11 vCPU-hours."]}}